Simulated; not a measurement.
{"formula": "GdVO4", "space_group": "I4_1/amd", "property": "the elastic constants, and the bulk, shear and Young's moduli", "method": {"name": "small strains, starting from the crystal as relaxed in BEEF-vdW", "program": "VASP 6.6.1", "run_in": "BEEF-vdW", "as_run": ["VASP strained the relaxed crystal, in BEEF-vdW."], "in_general": "The cell is strained slightly along each independent direction, its atoms are relaxed, and the elastic constants are read from the stresses, in the ground state's own method and magnetic order. The moduli are Hill's means for a dense polycrystal at 0 K. They say how a perfect crystal gives at first, and nothing of when it yields or breaks. Our DFT code, VASP or ABINIT gives the forces and stresses, and our own scripts fit the constants to them. Outside our DFT code they also relax the atoms, and they correct VASP's stress for its cutoff."}, "notes": ["VASP strained the relaxed crystal, in BEEF-vdW."], "caution": "Some of these results are doubtful; see the notes after them.", "values": {"bulk_modulus_in_GPa": 114, "shear_modulus_in_GPa": 45, "Young's_modulus_in_GPa": 118}, "structure": {"origin_choice": 2, "cell": {"a": 7.312, "c": 6.413}, "sites": [["Gd", "4a", 0, 0.75, 0.125], ["V", "4b", 0, 0.25, 0.375], ["O", "16h", 0, 0.0682, 0.2039]], "relaxed_in": "BEEF-vdW", "starting_structure": "a measured one from the Crystallography Open Database"}, "notes_on_the_results": {"notes": ["Elastic constants in GPa (atoms relaxed under strains of about 1%, x along a and y in the plane of a and b): C₁₁ = 203, C₁₂ = 37.4, C₁₃ = 73.8, C₃₃ = 273, C₄₄ = 42.3, C₆₆ = 15.3.", "A polycrystal, by Hill's mean: bulk modulus 114 GPa, shear modulus 44.6 GPa, Young's modulus 118 GPa, Poisson's ratio 0.33. The crystal is so anisotropic that the mean is only a rough guide, since Reuss's and Voigt's bounds put the shear modulus between 36.3 and 52.9 GPa."]}, "run_times": {"this_calculation": ["The learned potential PET-OMat, finite-difference Hessian to precondition DFT's relaxation, 5 runs (12 atoms): 8 to 11 s each on 4 vCPUs (AMD EPYC), summing to 47 s.", "VASP, BEEF-vdW relaxation in a fixed cell for the elastic constants, 5 runs (12 atoms, 5×5×5 k-mesh, spin-polarised): from 3.5 min (2 steps) to 21 min (5 steps) on 16 vCPUs, summing to 66 min.", "Together these used 18 vCPU-hours."]}}